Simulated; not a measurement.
{"formula": "Ra3Yb2O5Te", "space_group": "P4/mmm", "property": "electric field gradients and quadrupole couplings", "method": {"name": "r²SCAN", "program": "dft", "known_error": "In our tests on 74 crystals, none a known magnet or with a U, 83 quadrupole couplings lay typically 10% from the measured ones, but small ones can be far off, and in four salts with nearly degenerate d orbitals Fe's Mössbauer splittings were mostly 1.6 to 3 times too large."}, "notes": ["The gradients are for atoms at rest. Vzz is the tensor's principal value of largest size. A coupling is the size of eQVzz/h, for the isotope's tabulated quadrupole moment Q (Stone, IAEA, INDC(NDS)-0833, 2021). A site's number counts its element's sites in the structure's order.", "Spin–orbit coupling is left out, which can move the gradients at and beside Yb and Te. In our tests it moved some heavy elements' by next to nothing, and Bi's in Bi₂Se₃ by over half.", "We haven't compared a gradient at Ra1 and Ra2 with measurement, so the known error doesn't cover it.", "The gradients are those of the magnetic state, whose order, uneven filling of the orbitals or slight distortion can give a site a gradient or an asymmetry that the structure's symmetry forbids. Where it makes a site's atoms differ, the largest is given. An NQR line leaves out the hyperfine field of that order, which would split it.", "The remaining notes are on the crystal's structure and ground state.", "r²SCAN binds trivalent Yb too weakly, by about 0.6 eV for each Yb atom beyond its usual error, and divalent YbCl₂ by 0.4, in our tests against measurement. It also puts Yb's filled 4f levels too high, which narrows the gap of a compound of divalent Yb or closes it.", "The ground state leaves out spin–orbit coupling, which may narrow or close its gap.", "Beside the open 4f shell of trivalent Ce, Eu or Yb, the gap in r²SCAN usually opens at the 4f levels, and was 4 to 8 times too narrow in our tests on five oxides.", "r²SCAN can choose the wrong magnetic order, or give one to a crystal that really has none."], "caution": "Some of these results are doubtful; see the notes after them.", "structure": {"cell": {"a": 4.414, "c": 12.19}, "sites": [["Ra", "1a", 0, 0, 0], ["Ra", "2g", 0, 0, 0.3351], ["Yb", "2h", 0.5, 0.5, 0.1713], ["O", "1c", 0.5, 0.5, 0], ["O", "4i", 0, 0.5, 0.193], ["Te", "1d", 0.5, 0.5, 0.5]], "relaxed_in": "r²SCAN", "starting_structure": "a calculated one, made by putting other elements into a structure from the Materials Project or the Crystallography Open Database, with its cell estimated from like compounds, by learned potentials and a fit to DFT's volumes"}, "values": {"sites": {"Ra1": {"Vzz_1e21_V_per_m2": 1.51, "asymmetry": 0.01}, "Ra2": {"Vzz_1e21_V_per_m2": 3.49, "asymmetry": 0.02}, "Yb": {"Vzz_1e21_V_per_m2": null}, "O1": {"Vzz_1e21_V_per_m2": -1.82, "asymmetry": 0.0, "Vzz_axis": "along c (towards a neighbouring Yb)", "isotope": "17O", "quadrupole_coupling_size_MHz": 1.13, "highest_NQR_line_MHz": 0.338}, "O2": {"Vzz_1e21_V_per_m2": -1.48, "asymmetry": 0.98, "isotope": "17O", "quadrupole_coupling_size_MHz": 0.914, "highest_NQR_line_MHz": 0.242}, "Te": {"Vzz_1e21_V_per_m2": 14.2, "asymmetry": 0.0}}}, "ground_state": {"method": "r²SCAN", "program": "dft", "energy_above_hull_meV_per_atom": null, "magnetic_order": "antiferromagnetic", "kind_of_order_is_decided_in_this_method": false}, "notes_on_the_results": {"notes": ["In 10²¹ V/m², Vzz comes out as +17.6 (asymmetry 0.54) at Yb. That isn't given as a value, since the f shell may be partly filled, and this calculation can't be relied on for which of its orbitals are filled.", "By Löwdin's projections, O1's p orbital along the axis of Vzz holds 1.67 electrons, and the two across it 1.64 each on average; O2's p orbital along the axis of Vzz holds 1.69 electrons, and the two across it 1.65 each on average. These counts move charge from anions to cations, so they compare only between sites with like neighbours, and to about 0.03 electron. In our tests an imbalance of under 0.2 electron followed the gradient poorly.", "Where the asymmetry is near 1, Vzz's sign and axis say little.", "The remaining notes are on the crystal's structure and ground state.", "The magnetic order is undecided, since the lowest states are too close to rank with confidence.", "The magnetic order is in doubt, since the runs that ranked the orders may have filled the orbitals differently.", "The f electrons can settle in several states here, and a plain start needn't reach the lowest. So after a first relaxation and search of the magnetic orders, the DFT code searched for it, on coarse settings and with no symmetry imposed. The r²SCAN structure and order were then found again, starting from that search's orbitals, which may have less symmetry than the structure that is given. A lower state may still exist, as in a larger cell. The crystal isn't compared with competing phases, since their orbitals weren't searched in that way. The ground state wasn't run with spin–orbit coupling, since such a run can't be started from chosen orbitals here."]}, "run_times": {"this_property": ["r²SCAN single point with electric field gradients (22 atoms, 192 k-points, spin-polarised): 31 min on 16 vCPUs (Intel Xeon).", "r²SCAN single point (22 atoms, 192 k-points, spin-polarised): 18 min on 16 vCPUs (Intel Xeon).", "Together these used 13 vCPU-hours."]}}